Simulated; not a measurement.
{"formula": "Co2CrTe6", "space_group": "R3", "property": "magnetic moments under pressure", "method": {"name": "r²SCAN, from cells of slightly less and more volume with the shape and atoms relaxed, at 0 K", "program": "dft", "known_error": "In our tests of r²SCAN on three strongly magnetic metals, the net moment's fall with pressure was within 12% of the measured one in two of them, but three times too small in YFe₂, and in 29 crystals whose d ln m/d ln V was 1 or more, another meta-GGA found no magnetic order in half, and typically differed by a factor of two in the rest."}, "notes": ["The values leave out spin–orbit coupling.", "The remaining notes are on the crystal's structure and ground state.", "r²SCAN can give a metal moments that are too large, or that the real one lacks, and can choose the wrong order."], "structure": {"cell": {"a": 6.685, "c": 16.272}, "sites": [["Co", "3a", 0, 0, 0], ["Co", "3a", 0, 0, 0.1764], ["Cr", "3a", 0, 0, 0.5005], ["Te", "9b", 0.0083, 0.3458, 0.9257], ["Te", "9b", 0.0002, 0.646, 0.4223]], "relaxed_in": "r²SCAN", "starting_structure": "a calculated one from the Alexandria database"}, "values": {"log_moment_slope_with_log_volume": 3.32, "hydrostatic_bulk_modulus_GPa": 57.1}, "ground_state": {"method": "r²SCAN", "program": "dft", "energy_above_hull_meV_per_atom": 140, "magnetic_order": "antiferromagnetic"}, "notes_on_the_results": {"notes": ["With 2% less and more volume (steps of 0.02 in ln V), and the shape and atoms relaxed, in the same magnetic order, the pressure changes by +1.24 and −1.05 GPa, which is a bulk modulus of 57.1 GPa. Each 1% of volume changes a by 0.38% and c by 0.24%.", "The integral of the spin density's size, which is 0.57 μB per atom, changes by −5.13% when squeezed and by +8.14% when stretched, so d ln m/d ln V is 3.32."]}, "run_times": {"this_property": ["r²SCAN relaxation in a fixed cell, 7 runs (18 atoms, 256 k-points, spin-polarised): from 73 s (2 steps) to 4.8 min (4 steps) on 16 vCPUs (Intel Xeon), summing to 20 min."]}}